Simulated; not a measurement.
{"formula": "Mg3Pd2CuIn3", "space_group": "P-62m", "property": "orbital make-up of the electronic states", "method": {"name": "r²SCAN, with Löwdin's projections of the states", "program": "our DFT code", "known_error": "In our tests on 61 crystals, our DFT code and VASP agreed within 0.05 eV on a centre and 1 point on a share nine times in ten, but another choice of orbitals often changes a share by 10 to 60% of itself, and typically moves a centre by 0.1 eV, or by 0.3 for an early metal's d and 0.7 for a metal's p."}, "notes": ["Our DFT code projects the states on free atoms' orbitals, made orthogonal by Löwdin's method, and our own script averages over energy, so counts and shares are approximate.", "A shell's centre is the mean energy of the middle 80% of its filled states, over all its element's atoms, and its marks are the means around their 10% and 90% points. Its count includes its share of the bonds, so a formally empty shell has one too.", "Energies are from the Fermi level, and states are counted down to −12 eV, or −17 for In 5s and In 5p. A shell may have gaps between its marks, so its centre is a mean and needn't be a level. Weight in a distant band can pull a mark far out, and the centre too.", "Densities of states are of both spins, and are converged to about 5%, except beside narrow peaks and in dips. Those at the Fermi level are averaged over about 0.1 eV, so beside a steep edge they take in its tail.", "The rest of the states lies in shells that aren't named, such as most elements' outer s, or in no orbital, as between the atoms. Most metals' empty p shells aren't projected on, so their neighbours' counts and shares take in part of that weight.", "These states are calculated without spin–orbit coupling, which would split In 5p."], "values": {"filled_shells": {"Pd 4d": {"electrons_per_atom": 9.5, "centre_eV": -3.05, "lower_mark_eV": -4.1, "upper_mark_eV": -2.0}, "Cu 3d": {"electrons_per_atom": 9.7, "centre_eV": -3.47, "lower_mark_eV": -4.2, "upper_mark_eV": -2.8}, "In 5s": {"electrons_per_atom": 1.4, "centre_eV": -5.73, "lower_mark_eV": -8.5, "upper_mark_eV": -1.3}, "In 5p": {"electrons_per_atom": 2.7, "centre_eV": -3.14, "lower_mark_eV": -6.6, "upper_mark_eV": -0.5}}, "states_at_the_fermi_level_per_eV_per_atom": 0.33, "mean_states_per_eV_per_atom_in_ranges_from_the_fermi_level": {"−1.5 to 0 eV": 0.37, "−0.3 to 0 eV": 0.32, "0 to 0.3 eV": 0.31, "0 to 1.5 eV": 0.27}, "shares_at_the_fermi_level_percent": {"In 5p": 49, "Pd 4d": 11, "In 5s": 9, "Cu 3d": 3, "the rest": 28}, "states_at_the_fermi_level_per_eV_per_atom_of_its_element": {"Pd 4d": 0.16, "Cu 3d": 0.077, "In 5s": 0.091, "In 5p": 0.49}}, "structure": {"cell": {"a": 7.708, "c": 3.196}, "sites": [["Mg", "3f", 0.3877, 0, 0], ["Pd", "2d", "1/3", "2/3", 0.5], ["Cu", "1a", 0, 0, 0], ["In", "3g", 0.7181, 0, 0.5]], "relaxed_in": "r²SCAN", "starting_structure": "a calculated one from the Alexandria database"}, "ground_state": {"method": "r²SCAN", "program": "our DFT code", "energy_above_hull_meV_per_atom": 20, "magnetic_order": "none"}, "notes_on_the_results": {"notes": ["Within 1.5 eV of the Fermi level the density of states, per eV and atom and averaged over about 0.1 eV, is highest (0.46) at the lower end of that range. Within 1.5 eV of the Fermi level it is lowest (0.20) at the upper end of that range."]}, "run_times": {"this_property": ["Our DFT code, r²SCAN single point with density of states (9 atoms, 396 k-points, 2,100-point k-mesh for the density of states): 27 s on 16 vCPUs (AMD EPYC)."]}}